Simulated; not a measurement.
{"formula": "SrCa3Cu2O6", "space_group": "Cm", "property": "band gap and magnetic moments under pressure", "method": {"name": "r²SCAN, from cells of slightly less and more volume with the shape and atoms relaxed, at 0 K", "program": "dft", "known_error": "In our tests of r²SCAN on nine mostly stiff crystals without moments, the gap's dE/d ln V was on average 1.0 eV from the measured one and its dE/dP 7 meV per GPa, though a soft crystal's error per GPa can be many times that, and those tests say nothing of a magnet's slopes."}, "notes": ["The remaining notes are on the crystal's structure and ground state.", "r²SCAN can choose the wrong magnetic order, or give one to a crystal that really has none."], "caution": "Some of these results are doubtful; see the notes after them.", "structure": {"cell": {"a": 12.707, "b": 3.81, "c": 6.638, "beta": 105.09}, "sites": [["Sr", "2a", 0, 0, 0], ["Ca", "2a", -0.0013, 0, 0.4995], ["Ca", "2a", 0.2966, 0, 0.1508], ["Ca", "2a", 0.2977, 0, 0.6468], ["Cu", "2a", 0.6478, 0, 0.8145], ["Cu", "2a", 0.6495, 0, 0.334], ["O", "2a", 0.1521, 0, 0.3342], ["O", "2a", 0.151, 0, 0.816], ["O", "2a", 0.4887, 0, 0.2563], ["O", "2a", 0.4881, 0, 0.7321], ["O", "2a", 0.8043, 0, 0.9033], ["O", "2a", 0.8082, 0, 0.4039]], "relaxed_in": "r²SCAN", "starting_structure": "a calculated one from the Materials Project"}, "values": {"gap_slope_with_pressure_meV_per_GPa": -1.4, "gap_slope_with_log_volume_eV": 0.16, "least_direct_gap_slope_with_log_volume_eV": 0.15, "log_moment_slope_with_log_volume": 0.17, "hydrostatic_bulk_modulus_GPa": 116}, "ground_state": {"method": "r²SCAN", "program": "dft", "energy_above_hull_meV_per_atom": 11, "band_gap_eV": 1.06, "magnetic_order": "antiferromagnetic"}, "notes_on_the_results": {"notes": ["With 2% less and more volume (steps of 0.02 in ln V), and the shape and atoms relaxed, in the same magnetic order, the pressure changes by +2.42 and −2.23 GPa, which is a bulk modulus of 116 GPa. Each 1% of volume changes a by 0.25%, b by 0.26% and c by 0.50%, and the angles too.", "The r²SCAN gap changes by −4 meV when squeezed and by +3 meV when stretched, so dE/d ln V is 0.16 eV and dE/dP is −1.4 meV per GPa.", "The least direct gap changes by −3 meV when squeezed and by +3 meV when stretched, so its dE/d ln V is 0.15 eV and its dE/dP is −1.3 meV per GPa.", "The integral of the spin density's size, which is 0.13 μB per atom, changes by −0.36% when squeezed and by +0.33% when stretched, so d ln m/d ln V is 0.17.", "A slope of under 1 eV in the volume is within the method's error, so even its sign is unsure.", "The remaining notes are on the crystal's structure and ground state.", "Without a U, the gap in r²SCAN of a compound with moments on an open d shell can be several times too narrow."]}, "run_times": {"this_property": ["r²SCAN relaxation in a fixed cell, 9 runs (24 atoms, 140 k-points, spin-polarised): from 83 s to 2.2 min (both of those: 2 steps) on 16 vCPUs (AMD EPYC), summing to 17 min.", "r²SCAN single point with band energies, 3 runs (24 atoms, 140 k-points, bands at 83 k-points, spin-polarised): 1.7 to 2.7 min each on 16 vCPUs (AMD EPYC), summing to 6.1 min.", "Together these used 6.1 vCPU-hours."]}}